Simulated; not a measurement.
{"formula": "Np(HF2)F4", "space_group": "C2/m", "property": "relaxed structure and formation energy", "method": {"name": "r²SCAN+rVV10", "program": "dft", "known_error": "On molecular and organic crystals with hydrogen in our tests, none with a Hubbard U, it put 14 formation energies 0.1 eV per atom below their measured enthalpies, and made volumes 5% too small, on average."}, "notes": ["The values with spin–orbit coupling rest on a further run, with no atom moved and the spins started along c. All the others leave it out. With Pa to Cm we haven't tested the coupling's effect on the formation energy against measurement, and it can differ much between functionals and between programs.", "The hull is built from a list of measured and predicted phases of these elements, in the same method. Most of those were relaxed by a learned potential and then loosely by DFT, which in a few left the potential's cell as it was.", "In our tests the cohesive energies of Th to Cm missed by up to 1 eV per atom.", "A label such as F1 counts that element's sites, in the structure's order.", "The formation energy is relative to α-Np, H₂ molecules and F₂ molecules.", "Our list of phases has no other structure of this formula, so none was compared.", "A partly filled 5f shell has several states in r²SCAN, and a calculation can end in one that is up to 0.1 eV per atom above the lowest, with another gap and another ranking of the magnetic orders.", "The moments on neptunium are the spins alone, without the orbital moment, which opposes the spin and is usually as large or larger. The real moments on neptunium, and their order, may be quite different, or they may vanish.", "Neptunium has no stable isotope, so this crystal is radioactive.", "r²SCAN+rVV10 can choose the wrong magnetic order, or give one to a crystal that really has none."], "caution": "Some of these results are doubtful; see the notes after them.", "values": {"formation_energy_eV_per_atom": -3.071, "energy_above_hull_meV_per_atom": 44, "cohesive_energy_eV_per_atom": 4.64, "band_gap_eV": 1.4, "gap_is_direct": false, "least_direct_gap_eV": 1.43, "density_g_per_cm3": 5.53, "volume_Å3_per_atom": 13.22, "magnetic_order": "ferromagnetic", "kind_of_order_is_decided_in_this_method": false, "net_moment_μB_per_formula_unit": 2.0, "formation_energy_with_spin_orbit_eV_per_atom": -3.093, "band_gap_with_spin_orbit_eV": 1.33, "dimensions_of_bonding": 1, "is_polar": false, "nearest_neighbours_Å": {"H–F": 1.14, "Np–F": 2.0}, "neighbours": {"Np": "6 F (4 at 2.00 and 2 at 2.24 Å) [NpF₆ octahedron, uneven bonds]", "H": "2 F at 1.14 Å (180° apart)", "F1": "1 H at 1.14 Å and 1 Np at 2.24 Å", "F2": "1 Np at 2.00 Å"}, "lowest_mixture_of_other_formulas": [{"formula": "Np2F9", "space_group": "I-43m", "share_of_atoms": 0.458, "formation_energy_eV_per_atom": -3.777, "structure_is_by_analogy": true}, {"formula": "NpF6", "space_group": "Pnma", "share_of_atoms": 0.292, "formation_energy_eV_per_atom": -3.305, "structure_is_from": "the Materials Project"}, {"formula": "HF", "space_group": "Cmc2_1", "share_of_atoms": 0.25, "formation_energy_eV_per_atom": -1.678, "structure_is_from": "our own calculations"}], "energy_above_that_mixture_meV_per_atom": 44}, "structure": {"cell": {"a": 5.121, "b": 8.593, "c": 4.85, "beta": 97.55}, "sites": [["Np", "2a", 0, 0, 0], ["H", "2d", 0, 0.5, 0.5], ["F", "4i", 0.3818, 0, 0.2849], ["F", "8j", 0.1397, 0.1651, 0.7668]], "relaxed_in": "r²SCAN+rVV10", "before_relaxation": {"source": "a calculated one from the Alexandria database", "space_group": "C2/m", "cell": {"a": 5.343, "b": 9.027, "c": 5.071, "beta": 101.06}, "sites": [["Np", "2a", 0, 0, 0], ["H", "2d", 0, 0.5, 0.5], ["F", "4i", 0.3751, 0, 0.2892], ["F", "8j", 0.1329, 0.1559, 0.7774]]}}, "notes_on_the_results": {"notes": ["DFT reaches this structure both by itself and after a learned potential has taken the relaxation's first steps. No distortion of lower symmetry was looked for, except any that an order of spins or orbitals brings, so the crystal may be unstable against one.", "The lowest orders that were compared lie within 1 meV per magnetic atom of each other, so in this method the crystal would order only below about 10 K, if at all, unless other pairs of spins couple more strongly.", "The strongest bonds, judged by their lengths, form chains, and the shortest contact between those is H–F at 2.78 Å. Between atoms other than H it is F–F at 2.79 Å.", "The magnetic order is undecided, since the lowest states are too close to rank with confidence.", "The band gap is indirect, from the zone-boundary point k = (0.5, 0.5, −0.5) to Γ. Both edges of the gap belong to the majority spin. The least direct gap within one spin lies at Γ. r²SCAN puts the filled 5f levels of neptunium too high and the empty ones too low, so the real gap may be much wider than r²SCAN's, as it was by 1.5 to 2 eV in our tests of three dioxides. Here k is in the reciprocal axes of the conventional cell."]}, "run_times": {"relaxation_and_ground_state": ["The learned potential PET-OMat, first guess at the structure, which DFT may not use (8 atoms): 8 s on 4 vCPUs (AMD EPYC).", "r²SCAN+rVV10 single point, 12 runs: from 16 s (8 atoms, 96 k-points, light settings) to 46 s (16 atoms, 48 k-points, spin-polarised, light settings) on 4 vCPUs (Intel Xeon), summing to 6.9 min.", "r²SCAN+rVV10 single point, 11 runs (spin-polarised): from 13 s (16 atoms, 48 k-points, light settings) to 35 s (32 atoms, 36 k-points, light settings) on 16 vCPUs, summing to 4.1 min.", "r²SCAN+rVV10 relaxation, 8 runs (spin-polarised): from 16 s (8 atoms, 60 k-points, 2 steps) to 2.2 min (8 atoms, 64 k-points, 21 steps) on 16 vCPUs (Intel Xeon), summing to 7.6 min.", "r²SCAN+rVV10 single point with band energies, 2 runs (8 atoms, 8×8×8 k-mesh, spin-polarised): 37 s (bands at 30 k-points) and 41 s (bands at 150 k-points) on 16 vCPUs (Intel Xeon).", "r²SCAN+rVV10 single point with band energies (8 atoms, 60 k-points, bands at 17 k-points, spin-polarised): 25 s on 4 vCPUs (Intel Xeon).", "r²SCAN+rVV10+SOC single point with band energies (8 atoms, 60 k-points, bands at 17 k-points): 48 s on 16 vCPUs (Intel Xeon).", "Together these used 4.2 vCPU-hours."]}}